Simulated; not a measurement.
{"formula": "Cu2GaAlO4", "space_group": "P-3m1", "property": "point defect", "of": {"defect": "Si on Al's site"}, "method": {"name": "HSE06 supercell at one k-point, with the atoms held where r²SCAN left them after a search in PBEsol, and corrected for its size", "program": "VASP 6.6.1, with our DFT code for the band gap and the permittivities, and pydefect 0.10.1 for the correction"}, "notes": ["Charges from +1 to −1 were calculated, in a supercell of 96 atoms whose images lie 10.1 Å apart. There, at one mean-value k-point, away from Γ, VASP relaxed eleven defect structures with PBEsol, and then, with r²SCAN, the best at each charge that the defect held. A relaxation stops, often at its first step in the second functional, once it is predicted to gain under 4 meV more in the first or 8 meV in the second, and that gain is counted. One that runs out of steps may have up to 50 meV left. The size correction (after Kumagai and Oba) uses a static permittivity of 6.8 to 10.7 by axis.", "Only the nearest neighbours are listed, so longer bonds may be left out.", "The remaining notes are on the crystal's structure and ground state.", "r²SCAN binds monovalent Cu in oxides too weakly against divalent Cu and the metal, by about 0.1 eV for each Cu atom in our test against measurement. So it makes Cu₂O unstable against CuO and Cu, though the real one is stable.", "r²SCAN puts Cu's and Ag's filled d levels too high, so such a compound's gap is typically 0.8 to 1.5 eV too narrow, and can close."], "caution": "Some of these results are doubtful; see the notes after them.", "structure": {"cell": {"a": 2.905, "c": 11.375}, "sites": [["Cu", "2d", "1/3", "2/3", 0.2534], ["Ga", "1a", 0, 0, 0], ["Al", "1b", 0, 0, 0.5], ["O", "2d", "1/3", "2/3", 0.0905], ["O", "2d", "1/3", "2/3", 0.4167]], "relaxed_in": "r²SCAN", "starting_structure": "a calculated one from the Open Quantum Materials Database"}, "values": {"host_band_gap_eV": 2.89, "stable_charges": [1, 0], "transition_levels": [{"charges": "+1/0", "above_valence_band_eV": 2.8, "below_conduction_band_eV": 0.09, "kind": "shallow donor"}]}, "ground_state": {"method": "r²SCAN", "program": "our DFT code", "energy_above_hull_meV_per_atom": 10, "magnetic_order": "none"}, "notes_on_the_results": {"notes": ["VASP then ran HSE06 on two of the defect's structures and on the perfect cell, with the atoms held. Those are the states that were stable in r²SCAN or might become so, and the hybrid hasn't tested any other charge. The valence-band top is the perfect cell's highest level, moved by r²SCAN's step from its k-point to the true top, and the gap of 2.9 eV is HSE06's by our DFT code.", "As the Fermi level rises through the gap, the defect's charge goes from +1 to 0. (+1/0) is shallow: no deeper state of its electron was found, and a hydrogen-like model with a calculated band mass of 0.57 free-electron masses binds it by roughly 0.091 eV. No negative state was found to be stable in the gap.", "Counting from the valence-band top, the study from r²SCAN's energies, in the same gap, has (+1/0) shallow, about 0.091 eV from the conduction-band bottom by a hydrogen-like model.", "At a charge of +1, it has 6 O at 1.83 Å, where Al had 6 O at 1.93 Å.", "In HSE06 some of the charge is in a band at a charge of 0, so that state is left out.", "At a charge of −1 the extra electrons spread widely from each of the search's usual starting structures that settled in PBEsol, whose conduction band lies too low. So four distorted starting structures were relaxed again at a k-point where that band lies 0.70 eV higher. The lowest structure that kept those electrons localised was relaxed in r²SCAN at the usual k-point, and kept them there too.", "These further numbers aren't settled. A state at a charge of 0 isn't counted, since some of the charge is in a band. If it is counted, then by HSE06's own states, at +1 and 0, (+1/0) lies 0.06 eV inside the conduction band. The energy of so spread an electron depends on the cell. At its one k-point, the perfect crystal's lowest empty level lies 0.43 eV above the conduction-band bottom, and the electron gains up to 0.13 eV by exchange with itself.", "A shallow level's depth isn't the hybrid's own, since the model takes its mass and permittivity from the study in r²SCAN. HSE06 often makes so wide a gap too narrow, by a few tenths of an eV or, in the widest, by over 2 eV, so levels may lie further from one edge or both than is given, and one just inside the true gap may be missed."], "on_the_method": {"known_error": "Twenty donors' levels were 0.13 eV from measured ones on average, but the eight deeper than 0.1 eV were 0.3 off and the worst 1.2."}}, "run_times": {"this_property": ["Our DFT code, r²SCAN single point (8 atoms, 128 k-points): 5 s on 4 vCPUs (AMD EPYC).", "Our DFT code, HSE06 single point with band energies (8 atoms, 128 k-points, bands at 3 k-points): 24 s on 16 vCPUs (AMD EPYC).", "Our DFT code, r²SCAN single point with band energies (8 atoms, 300 k-points, bands at 4 k-points): 7 s on 4 vCPUs (AMD EPYC).", "Our DFT code, r²SCAN DFPT Γ-point phonons, permittivity and Born charges with their ground state (8 atoms, 225 k-points, further k-points of its own for the field's response): 20 s on 16 vCPUs (AMD EPYC).", "pydefect, finite-size charge corrections, 12 runs: 2 to 3 s each on 4 vCPUs (AMD EPYC), summing to 33 s.", "Its runs, timed or not, include those on the perfect crystal, and the semilocal search for the defect's structures."]}}